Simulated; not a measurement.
{"formula": "LaCuMgFeO6", "space_group": "Pc", "property": "electric field gradients and quadrupole couplings", "method": {"name": "r²SCAN+U (U = 3 eV on Cu and 2.5 eV on Fe)", "program": "dft", "known_error": "In our tests on 74 crystals, none a known magnet or with a U, 83 quadrupole couplings lay typically 10% from the measured ones, but small ones can be far off, and in four salts with nearly degenerate d orbitals Fe's Mössbauer splittings were mostly 1.6 to 3 times too large."}, "notes": ["The gradients are for atoms at rest. Vzz is the tensor's principal value of largest size. A coupling is the size of eQVzz/h, for the isotope's tabulated quadrupole moment Q (Stone, IAEA, INDC(NDS)-0833, 2021). A site's number counts its element's sites in the structure's order.", "The gradients are those of the magnetic state, whose order, uneven filling of the orbitals or slight distortion can give a site a gradient or an asymmetry that the structure's symmetry forbids. Where it makes a site's atoms differ, the largest is given. An NQR line leaves out the hyperfine field of that order, which would split it.", "The remaining notes are on the crystal's structure and ground state.", "In our tests on oxides, the gap in r²SCAN with a U missed measured ones by 0.5 eV on average, and was about as often too wide as too narrow.", "r²SCAN+U can choose the wrong magnetic order, or give one to a crystal that really has none."], "caution": "Some of these results are doubtful; see the notes after them.", "structure": {"cell": {"a": 5.143, "b": 5.309, "c": 9.453, "beta": 120.58}, "sites": [["La", "2a", 0, 0.2097, 0], ["Cu", "2a", 0.2459, 0.2439, 0.7507], ["Mg", "2a", 0.4321, 0.3075, 0.4881], ["Fe", "2a", 0.7248, 0.2604, 0.2486], ["O", "2a", 0.0445, 0.4775, 0.8132], ["O", "2a", 0.0978, 0.0453, 0.3038], ["O", "2a", 0.3949, 0.5008, 0.1833], ["O", "2a", 0.4608, 0.0467, 0.6779], ["O", "2a", 0.5896, 0.2958, 0.0316], ["O", "2a", 0.7957, 0.2382, 0.4566]], "relaxed_in": "r²SCAN+U (U = 3 eV on Cu and 2.5 eV on Fe)", "starting_structure": "a calculated one from the Alexandria database"}, "values": {"sites": {"La": {"Vzz_1e21_V_per_m2": -12.0, "asymmetry": 0.88, "isotope": "139La", "quadrupole_coupling_size_MHz": 59.9, "highest_NQR_line_MHz": 11.8}, "Cu": {"Vzz_1e21_V_per_m2": -14.3, "asymmetry": 0.03, "Vzz_axis": "at 85° to its shortest bond (to O)", "isotope": "63Cu", "quadrupole_coupling_size_MHz": 75.9, "highest_NQR_line_MHz": 37.9}, "Mg": {"Vzz_1e21_V_per_m2": -0.65, "asymmetry": 0.52, "isotope": "25Mg", "quadrupole_coupling_size_MHz": 3.14, "highest_NQR_line_MHz": 0.899}, "Fe": {"Vzz_1e21_V_per_m2": -5.3, "asymmetry": 0.09}, "O1": {"Vzz_1e21_V_per_m2": 12.2, "asymmetry": 0.26, "isotope": "17O", "quadrupole_coupling_size_MHz": 7.58, "highest_NQR_line_MHz": 2.24}, "O2": {"Vzz_1e21_V_per_m2": 11.4, "asymmetry": 0.34, "isotope": "17O", "quadrupole_coupling_size_MHz": 7.07, "highest_NQR_line_MHz": 2.08}, "O3": {"Vzz_1e21_V_per_m2": 12.5, "asymmetry": 0.37, "isotope": "17O", "quadrupole_coupling_size_MHz": 7.75, "highest_NQR_line_MHz": 2.27}, "O4": {"Vzz_1e21_V_per_m2": 11.1, "asymmetry": 0.41, "isotope": "17O", "quadrupole_coupling_size_MHz": 6.9, "highest_NQR_line_MHz": 2.01}, "O5": {"Vzz_1e21_V_per_m2": 9.44, "asymmetry": 0.04, "isotope": "17O", "quadrupole_coupling_size_MHz": 5.84, "highest_NQR_line_MHz": 1.75}, "O6": {"Vzz_1e21_V_per_m2": 7.99, "asymmetry": 0.09, "isotope": "17O", "quadrupole_coupling_size_MHz": 4.94, "highest_NQR_line_MHz": 1.48}}}, "ground_state": {"method": "r²SCAN+U", "program": "dft", "energy_above_hull_meV_per_atom": 141, "magnetic_order": "antiferromagnetic"}, "notes_on_the_results": {"notes": ["Among the atoms of Cu, Vzz lies along 2 different directions.", "By Löwdin's projections, Cu's d orbitals hold 9.23 electrons, and dxy + dx²−y² − (dxz + dyz)/2 − dz² is −0.62, with z along the axis of Vzz. These counts move charge from anions to cations, so they compare only between sites with like neighbours, and to about 0.03 electron. A positive imbalance makes Vzz more positive, but uneven p orbitals, which aren't counted, often outweigh it.", "Where the asymmetry is near 1, Vzz's sign and axis say little.", "The remaining notes are on the crystal's structure and ground state.", "The electrons with a U may settle in several states, and this is the lowest that a search found in this cell."]}, "run_times": {"this_property": ["r²SCAN+U single point with electric field gradients (40 atoms, 200 k-points, spin-polarised): 2.1 min on 16 vCPUs (AMD EPYC).", "r²SCAN+U single point (40 atoms, 200 k-points, spin-polarised): 2.7 min on 16 vCPUs (AMD EPYC).", "Together these used 77 vCPU-minutes."]}}